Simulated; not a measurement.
{"formula": "MgFe(SeO4)2", "space_group": "I-4m2", "property": "Bader charges", "method": {"name": "r²SCAN+U (U = 2.5 eV on Fe), with Bader's analysis of the density", "program": "our DFT code", "known_error": "In our tests on over 100 crystals, our DFT code's and VASP's mean charges of an element differed by 0.01 e in the median, and by about 0.3 e at most, in perchlorates, where our DFT code's match a calculation with all the electrons."}, "notes": ["A Bader charge is not an oxidation state: in a salt it's usually smaller, and in an alloy it also counts how the atoms share the space.", "Our own script averages the atoms' charges, and gives any maximum of the density on a bond between two like atoms of a non-metal or metalloid to those atoms.", "The remaining notes are on the crystal's structure and ground state.", "In our tests on oxides, the gap in r²SCAN with a U missed measured ones by 0.5 eV on average, and was about as often too wide as too narrow.", "r²SCAN+U can choose the wrong magnetic order, or give one to a crystal that really has none."], "values": {"mean_charges_e": {"Mg": 1.81, "Fe": 1.6, "Se": 2.98, "O": -1.17}, "mean_basin_volumes_Å3": {"Mg": 5.0, "Fe": 9.4, "Se": 7.9, "O": 13.7}}, "structure": {"cell": {"a": 6.816, "c": 6.03}, "sites": [["Mg", "2a", 0, 0, 0], ["Fe", "2c", 0, 0.5, 0.25], ["Se", "2b", 0, 0, 0.5], ["Se", "2d", 0, 0.5, 0.75], ["O", "8i", 0.1837, 0, 0.677], ["O", "8i", 0.3149, 0, 0.0749]], "relaxed_in": "r²SCAN+U (U = 2.5 eV on Fe)", "starting_structure": "a calculated one from the Alexandria database"}, "ground_state": {"method": "r²SCAN+U", "program": "our DFT code", "energy_above_hull_meV_per_atom": 132, "magnetic_order": "antiferromagnetic"}, "run_times": {"this_property": ["Our DFT code, r²SCAN+U single point with Bader charges (24 atoms, 128 k-points, spin-polarised): 57 s on 16 vCPUs (AMD EPYC)."]}}